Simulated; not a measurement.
{"property": "the formation energy and dipole of a step, from a vicinal face", "crystal": "hcp Ti", "terrace": "(0001)", "step": "the close-packed steps (A and B in turn)", "vicinal_face": "(01-14)", "PBEsol_sizes_ang": {"terraces' width": 5.02, "step's period": 2.9, "step's height": 2.3}, "series": ["The close-packed steps (A and B in turn) on Ti(0001), by the terraces' width", "The close-packed steps (A and B in turn) between (0001) terraces, on the (01-14) faces of hcp crystals, by the crystal"], "method": "Plane-wave PAW DFT in VASP 6.6.1, in r²SCAN+rVV10, PBEsol, RPBE and LDA, with the dataset Ti_pv (made for PBE), a cutoff of 400 eV and 0.3 eV of first-order Methfessel–Paxton smearing, from which the energies are extrapolated to none. In rVV10, b is 11.95. PBEsol relaxed the atoms, keeping their symmetry, until no force passed 0.006 eV/Å, with rough real-space projectors and 24 k-points in the whole zone. Each method's energy is a single point on that structure, stretched to the method's own bulk lattice, on 120 k-points in PBEsol and as dense a mesh in the others. Each slab's energy includes a small correction for the truncation of its Ewald sum. The runs have no spin. There is no spin–orbit, zero-point or thermal term. No reconstruction was tried, though some real faces and edges have one.", "definitions": "A vicinal face is a regular staircase of terraces and steps, each one layer high. The step's energy is the face's energy less that of its terraces, for each period or length of step, so it includes the steps' interaction at this spacing. The terraces' part is read from a straight line through the energies of relaxed flat slabs of 3 to 11 layers, whose single points have 1444 k-points, at as many Ti atoms for the area projected on the terrace. That fit, and the mean that gives the terrace's work function, weight the thicker slabs more. The crystal's two sorts of layer take turns, so the values are means over the two steps of a cell. The dipole is the fall in the work function from the flat terrace's, times the face's area for each period of step and the vacuum's permittivity, and is positive with its positive end outward. Each slab was cut from the bulk crystal with a centre of inversion, so that its two faces are alike, and no atom is held. Lengths are in Å, and atoms are listed from the outermost in. Neighbours are those within 3.41 Å as cut. An atom's move and the mean change in its distances to them are from the slab as cut. Its d centre is the mean energy of its filled d states, relative to the Fermi level.", "known_errors": "This method missed our check against 13 measured step energies, some of which are free energies at high temperature. r²SCAN+rVV10's median error was 17% (PBEsol 11%, LDA 14%, RPBE 41%), within our mark of 20%, but only 61% of clearly different pairs came in the right order, where we asked for 80%. Its eight values on Cu, Ag, Pt and Pb were all within 20%, and two on TiN(100) within 31%. On Nb(110) it was five times the measured value, whose surface probably held oxygen. Its dipoles were 28% under the measured one on Cu(111), and 76% under on Pt(111). In PBEsol tests, steps' energies on Cu(111), Cu(100), Ru(0001), Mo(110) and Ir(111) stayed within ±1.5% in slabs 16 to 24 Å thick. Al's were up to 17% higher at 18 Å than at 24 Å with a denser k-mesh and wider smearing, and their dipoles were up to 3.5 times as large, or of the other sign. From 24 to 36 Å, four of Al's then stayed within ±3%, though their dipoles still moved by 10 to 28%. One on Ir(110) varied by ±9% from 18 to 30 Å, one on Pb(100) by ±10% from 18 to 24 Å, and one on Pb(111) by ±13% from 18 to 36 Å. On wide terraces of Cu and Ag, a k-mesh 1.7 times as dense each way moved them by 1 to 3%. Relaxing in each method moved those on Cu, Ru, Mo and TiN(100) by at most 0.5%. None of 13 steps found a lower structure when shaken in a cell twice as long.", "step_energy_meV_per_period": {"r²SCAN+rVV10": 264, "PBEsol": 273, "RPBE": 232, "LDA": 286}, "step_energy_meV_per_ang": {"r²SCAN+rVV10": 90.0, "PBEsol": 94.1, "RPBE": 78.4, "LDA": 100.0}, "changes_in_PBEsol's_energy_per_period_in_numerical_checks": {"a slab about 13 Å thick in place of 18": "-2 meV (1%)", "a k-mesh about 1.25 times as coarse each way": "+0 meV (0%)", "the two flat slabs of the nearest thicknesses in place of the line through all": "-1 meV (0%)"}, "vicinal_face's_surface_energy_J_per_m2": {"r²SCAN+rVV10": 2.446, "PBEsol": 2.242, "RPBE": 1.9, "LDA": 2.33}, "vicinal_face's_work_function_eV": {"r²SCAN+rVV10": 3.78, "PBEsol": 3.72, "RPBE": 3.5, "LDA": 3.91}, "step_dipole_debye_per_period": {"PBEsol": 0.338, "RPBE": 0.342, "LDA": 0.315}, "change_in_PBEsol's_dipole_on_the_thinner_slab": "+0.002 debye (1%)", "in_PBEsol": {"missing_neighbours_per_period_beyond_the_terraces'": 2.0, "estimate_from_the_terrace's_energy_and_square_roots_of_neighbour_counts_meV_per_period": 735, "fall_in_the_step's_energy_by_relaxation_meV_per_period": 5, "slab": {"face": "(01-14)", "atoms": {"Ti": 32}, "thickness_in_the_terrace's_layers": 8.0, "cell_ang": [[2.9, 0.0, 0.0], [0.0, 11.044, 0.0], [0.0, 0.0, 28.0]], "upper_face's_atoms_that_lack_neighbours": ["Ti at 0.00 3.64 21.81; 7 neighbours; moved by +0.00 -0.07 -0.19; bonds -2.8%; d centre -0.98 eV", "Ti at 1.45 8.57 21.51; 7 neighbours; moved by +0.00 +0.11 -0.15; bonds -1.9%; d centre -0.94 eV", "Ti at 1.45 1.42 21.00; 9 neighbours; moved by +0.00 +0.00 +0.04; bonds -0.8%; d centre -1.08 eV", "Ti at 0.00 6.23 20.59; 10 neighbours; moved by +0.00 +0.05 -0.02; bonds -0.5%; d centre -1.16 eV", "Ti at 0.00 10.14 19.85; 11 neighbours; moved by +0.00 -0.05 -0.07; bonds -0.7%; d centre -1.20 eV"]}}, "terrace's_surface_energy_J_per_m2": {"r²SCAN+rVV10": 2.404, "PBEsol": 2.164, "RPBE": 1.844, "LDA": 2.24}, "terrace's_work_function_eV": {"PBEsol": 4.52, "RPBE": 4.27, "LDA": 4.66}, "bulk_lattices_ang": {"r²SCAN+rVV10": {"a": 2.929, "c": 4.629}, "PBEsol": {"a": 2.9, "c": 4.59}, "RPBE": {"a": 2.965, "c": 4.694}, "LDA": {"a": 2.864, "c": 4.539}}, "failures": ["There is no result for the trial with spin. Its self-consistent calculation in r²SCAN+rVV10 didn't converge."], "run_times": ["r²SCAN+rVV10 fit of a bulk lattice, in VASP (2 atoms): 1,013 s on 16 vCPUs (AMD EPYC).", "PBEsol fit of a bulk lattice, in VASP (2 atoms): 333 s on 16 vCPUs (AMD EPYC).", "RPBE fit of a bulk lattice, in VASP (2 atoms): 161 s on 16 vCPUs (AMD EPYC).", "LDA fit of a bulk lattice, in VASP (2 atoms): 251 s on 16 vCPUs (AMD EPYC).", "PBEsol relaxation of a slab, in VASP (32 atoms): 637 s on 32 vCPUs (AMD EPYC).", "r²SCAN+rVV10 single point of a slab, in VASP (32 atoms): 1,978 s on 32 vCPUs (AMD EPYC).", "PBEsol relaxation of a slab, in VASP, 10 runs (3 to 22 atoms): 34 to 624 s each on 16 vCPUs (AMD EPYC, Intel Xeon).", "r²SCAN+rVV10 single point of a slab, in VASP, 9 runs (3 to 11 atoms): 139 to 1,280 s each on 16 vCPUs (AMD EPYC, Intel Xeon).", "PBEsol single point of a slab, in VASP, 2 runs (32 atoms): 517 to 682 s each on 32 vCPUs (AMD EPYC, Intel Xeon).", "PBEsol single point of a slab, in VASP, 10 runs (3 to 22 atoms): 32 to 782 s each on 16 vCPUs (AMD EPYC).", "RPBE single point of a slab, in VASP (32 atoms): 776 s on 32 vCPUs (AMD EPYC).", "RPBE single point of a slab, in VASP, 9 runs (3 to 11 atoms): 46 to 344 s each on 16 vCPUs (AMD EPYC, Intel Xeon).", "LDA single point of a slab, in VASP (32 atoms): 827 s on 32 vCPUs (AMD EPYC).", "LDA single point of a slab, in VASP, 9 runs (3 to 11 atoms): 37 to 457 s each on 16 vCPUs (AMD EPYC).", "single point of a slab in VASP, with no result: 5,167 s on 16 vCPUs (AMD EPYC)."]}